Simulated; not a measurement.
{"formula": "ScAuSn", "space_group": "F-43m", "property": "surface energy and band edges", "of": {"face": "(1 1 1)", "terminations": ["Sn, with Au at 0.93 Å beneath it as cut", "Sc, with Au at 0.93 Å beneath it as cut"]}, "method": {"name": "r²SCAN on a slab", "program": "dft"}, "notes": ["The cut breaks 16.6 Sc–Sn (3.23 Å), 5.5 Au–Sn (2.80 Å) and 5.5 Sc–Au (2.80 Å) bonds per nm², for the two new faces together.", "The slab's two sides differ, so its energy and stress are their means, and any pair of numbers is in the order of the terminations.", "The slab is bare and stoichiometric. A learned potential (PET-OMat) chose its cut.", "The values leave out spin–orbit coupling.", "The remaining notes are on the crystal's structure and ground state.", "In an intermetallic compound, boride, carbide or silicide of a transition metal, the gap in r²SCAN can be too wide as well as too narrow.", "With spin–orbit coupling a gap in r²SCAN is usually too narrow, so it needn't be nearer the real one than the gap without."], "caution": "Some of these results are doubtful; see the notes after them.", "values": {"mean_surface_energy_J_per_m2": null, "ionisation_energy_eV": null, "electron_affinity_eV": null}, "structure": {"cell": {"a": 6.464}, "sites": [["Sc", "4a", 0, 0, 0], ["Au", "4c", 0.25, 0.25, 0.25], ["Sn", "4b", 0.5, 0.5, 0.5]], "relaxed_in": "r²SCAN", "starting_structure": "a measured one from the Crystallography Open Database", "slab": {"atoms": 18, "thickness_A": 22.4, "surface_cell": {"a": 4.57, "b": 4.57, "gamma": 120.0}}}, "ground_state": {"method": "r²SCAN", "program": "dft", "energy_above_hull_meV_per_atom": 0, "magnetic_order": "none"}, "notes_on_the_results": {"notes": ["As cut, the slab seems to have an electric field inside, from a polar cut or from charge that passes between its sides, and it wasn't relaxed. Another termination of this face needn't have one. Such a field tilts a slab's levels, and makes its energy depend on its thickness. So its figures are unreliable, and none is given as a value."], "on_the_method": {"known_error": "None applies, since it gives no value."}}, "run_times": {"this_property": ["The learned potential PET-OMat, first guess at the structure, which DFT may not use (3 atoms): 8 s on 4 vCPUs (Intel Xeon).", "The learned potential PET-OMat, screening and relaxations of candidate slabs, 4 runs (at most 128 atoms): from 34 s (1 face) to 2.6 min (8 faces) on 16 vCPUs (AMD EPYC), summing to 4.5 min.", "r²SCAN single point, 10 runs: from 10 s (3 atoms, 490 k-points) to 1.7 min (3 atoms, 3,132 k-points) on 4 vCPUs (AMD EPYC), summing to 6.9 min.", "r²SCAN single point, 13 runs: from 19 s (6 atoms, 1,428 k-points) to 5.1 min (66 atoms, 42 k-points, cell with vacuum) on 16 vCPUs (AMD EPYC), summing to 24 min.", "r²SCAN relaxation in a fixed cell, 8 runs (cell with vacuum): from 30 s (21 atoms, 20 k-points, 5 steps) to 4.8 min (66 atoms, 20 k-points, 5 steps) on 16 vCPUs (AMD EPYC), summing to 12 min.", "r²SCAN single point with band energies (42 atoms, 25 k-points, bands at 16 k-points, cell with vacuum): 64 s on 16 vCPUs (AMD EPYC).", "r²SCAN single point with band energies, 2 runs (3 atoms, bands at 1 k-point): 5 s (6×6×6 k-mesh) and 5 s (7×7×7 k-mesh) on 4 vCPUs (AMD EPYC).", "HSE06 single point with band energies (3 atoms, 6×6×6 k-mesh, bands at 1 k-point): 13 s on 16 vCPUs (AMD EPYC).", "HSE06 single point, 2 runs (cell with vacuum): 10 min (21 atoms, 20 k-points) and 13 min (30 atoms, 9 k-points) on 16 vCPUs (AMD EPYC).", "HSE06 single point (48 atoms, 9 k-points, cell with vacuum): 53 min on 32 vCPUs (AMD EPYC).", "Together these used 46 vCPU-hours.", "These runs were for 5 cuts of its faces together."]}}